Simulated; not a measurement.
{"formula": "Ti5CO2N2", "space_group": "R-3m", "property": "Bader charges", "method": {"name": "r²SCAN, with Bader's analysis of the density", "program": "our DFT code", "known_error": "In our tests on over 100 crystals, our DFT code's and VASP's mean charges of an element differed by 0.01 e in the median, and by about 0.3 e at most, in perchlorates, where our DFT code's match a calculation with all the electrons."}, "notes": ["Sites are numbered by element in the order of the structure's list, and are given only where an element's atoms differ by 0.05 e or more.", "A Bader charge is not an oxidation state: in a salt it's usually smaller, and in an alloy it also counts how the atoms share the space.", "Our own script averages the atoms' charges, and gives any maximum of the density on a bond between two like atoms of a non-metal or metalloid to those atoms.", "Electrons between the atoms, as in an electride, count as an atom's unless the density has a maximum there."], "caution": "The crystal's structure or ground state is in some doubt; see the notes after the results.", "structure": {"cell": {"a": 3.004, "c": 37.45}, "sites": [["Ti", "3a", 0, 0, 0], ["Ti", "6c", 0, 0, 0.1974], ["Ti", "6c", 0, 0, 0.3965], ["C", "3b", 0, 0, 0.5], ["O", "6c", 0, 0, 0.0984], ["N", "6c", 0, 0, 0.3003]], "relaxed_in": "r²SCAN", "starting_structure": "a calculated one, made by putting other elements into a structure from the Materials Project or the Crystallography Open Database and relaxing it with the learned potential PET-OMat"}, "values": {"mean_charges_e": {"Ti": 1.75, "C": -2.03, "O": -1.48, "N": -1.88}, "charges_of_unlike_sites_e": {"Ti1": 1.78, "Ti2": 1.71, "Ti3": 1.78}, "mean_basin_volumes_Å3": {"Ti": 8.1, "C": 12.0, "O": 11.2, "N": 11.2}}, "ground_state": {"method": "r²SCAN", "program": "our DFT code", "energy_above_hull_meV_per_atom": 45, "magnetic_order": "none", "kind_of_order_is_decided_in_this_method": false}, "notes_on_the_results": {"notes": ["The remaining notes are on the crystal's structure and ground state.", "The magnetic order is undecided, since the lowest states are too close to rank with confidence."]}, "run_times": {"this_property": ["Our DFT code, r²SCAN single point with Bader charges (10 atoms, 1,024 k-points): 20 s on 4 vCPUs (AMD EPYC)."]}}